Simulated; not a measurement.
{"title": "The resistivity that dilute Ca adds to Mo", "method": "Plane-wave PAW DFT in our DFT code, at 570 eV with a Fermi–Dirac smearing of 0.1 eV. In a small cell of 64 sites, r²SCAN relaxed each defect from one or more shaken starts with no symmetry, and the lowest end was searched for lower electronic and magnetic states in each functional but LAK, which is run without spin, and only where r²SCAN finds no moment. A moment that gains under 0.01 eV is dropped. That form, and up to two within 0.2 eV of it, were then relaxed with their symmetry held in a large cell of 216 sites at the crystal's own lattice, which chose between them. The resistivity is that of a lone defect in the infinite metal, to all orders in the large cell's self-consistent potential (on 4×4×4 k-points), and is averaged over its equivalent sites and orientations. One at.% is one defect for each 100 of the crystal's atoms. PBEsol, RPBE and LAK take the same structure, scaled to their own volume of the crystal. It's the cold, dilute limit, with no phonons, clusters or Kondo effect, and with no spin–orbit coupling unless that is named.", "our tests": "In our r²SCAN tests on about ten symmetric defects in six good metals, a denser mesh or a smearing of 0.04 eV changed the resistivity by at most 2%, and a cell of half the size by at most 4% (or 5% for one very weak scatterer). On 28 impurities' places, about twice as many fresh starts of the same kinds found nothing lower by more than about 0.01 eV, but other kinds of start often did. The functionals' spread is no bound on the error. Where H, B, C, N, O, F, P, S, Cl or Ar stands for a host atom, it was also searched from farther off that site. That found a lower form or pair at about one site in five, as their records say. Other guests had that search only in a few roomy hosts. About 600 of the searched sites also had a wider search in VASP, which led to a still lower form or pair at about 4% of them, so some of the rest probably have one too.", "lab check": "This method passed its lab check on elemental metals. The main method differed from the measured residual resistivities of 67 solutes and vacancies, in 12 elemental metals, by 30% on average, where our limit for passing is 35%. The 6 vacancies were off by a factor of 1.6 on average (5 too high), and the 12 solutes in cobalt by a factor of 1.6 on average (11 too low). The worst was a magnetic solute, too low by a factor of 4.9 in r²SCAN, but within a quarter in three other functionals. The main method differed from 6 less certain values, among them Ru's only two, by a factor of 2.3 on average. We found no measurement for Rh, Ir or a compound.", "host": {"formula": "Mo", "structure": "bcc", "space group": "Im-3m (229)", "a, b and c in r²SCAN, Å": [3.151, 3.151, 3.151]}, "defects": [{"defect": "Ca on the Mo site", "the added resistivity in the dilute limit, in µΩ·cm per at.%, as a mean over directions": {"r²SCAN": 3.94, "PBEsol": 3.48, "RPBE": 3.7, "LAK": 4.87}, "the methods' range, as % of their mean": 35, "that resistivity from the small cell, in r²SCAN": {"relaxed": 3.8, "with the host's atoms left on their sites": 3.26}, "the relaxed defect, in r²SCAN": {"nearest atoms' distances from it, Å (and those of their sites in the perfect crystal)": ["8 Mo at 2.81 (2.73)", "6 Mo at 3.17 (3.15)"], "largest move of a host atom, Å": 0.08, "swelling of the crystal at a fixed number of sites, Å³, from the stress": 6.1, "Bader charge, e": 1.05}, "search": {"starts": 1}, "doubts": ["Some of these results are doubtful; see the notes after them."], "notes_on_the_results": {"doubts": ["Its r²SCAN energy of formation is about 0.3 eV lower than in the small cell, and so may not have converged."]}}], "series": ["The resistivity of Ca in place of an atom in conductors for wiring", "The resistivity of foreign atoms on the Mo site of Mo"], "structures, in r²SCAN": {"crystal": {"primitive vectors, Å": [[-1.5755, 1.5755, 1.5755], [1.5755, -1.5755, 1.5755], [1.5755, 1.5755, -1.5755]], "atoms, Å": ["Mo 0 0 0"], "supercell, in primitive vectors": [[6, 0, 0], [0, 6, 0], [0, 0, 6]]}, "Ca on the Mo site": {"place in the crystal, Å": [0.0, 0.0, 0.0], "nearest atoms, from there": ["Ca 0 0 0", "Mo 1.624 1.624 -1.624", "Mo -1.624 -1.624 1.624", "Mo 1.624 -1.624 1.624", "Mo -1.624 1.624 -1.624", "Mo -1.624 1.624 1.624", "Mo 1.624 1.624 1.624", "Mo 1.624 -1.624 -1.624", "Mo -1.624 -1.624 -1.624", "Mo 3.17 0 0", "Mo -3.17 0 0", "Mo 0 3.17 0", "Mo 0 0 3.17", "Mo 0 -3.17 0", "Mo 0 0 -3.17", "Mo 0 -3.161 3.161", "Mo 0 3.161 -3.161", "Mo -3.161 0 3.161", "Mo 3.161 3.161 0", "Mo 3.161 0 3.161", "Mo -3.161 3.161 0", "Mo 0 3.161 3.161", "Mo 0 -3.161 -3.161", "Mo 3.161 0 -3.161", "Mo 3.161 -3.161 0", "Mo -3.161 0 -3.161", "Mo -3.161 -3.161 0"]}}, "run_times": ["r²SCAN relaxation of the perfect crystal in our DFT code (1 atoms): 5 s on 8 vCPUs (AMD EPYC).", "r²SCAN relaxations from several starts, without symmetry, in our DFT code (64 atoms): 578 s on 16 vCPUs (AMD EPYC).", "r²SCAN search for lower electronic states in our DFT code (64 atoms): 686 s on 16 vCPUs (AMD EPYC 9R45).", "PBEsol stresses of the perfect crystal, for its volume, in our DFT code (1 atoms): 10 s on 8 vCPUs (AMD EPYC).", "PBEsol search for lower electronic states in our DFT code (64 atoms): 210 s on 16 vCPUs (Intel Xeon 6975P-C).", "RPBE stresses of the perfect crystal, for its volume, in our DFT code (1 atoms): 6 s on 8 vCPUs (AMD EPYC).", "RPBE search for lower electronic states in our DFT code (64 atoms): 321 s on 16 vCPUs (Intel Xeon 6975P-C).", "r²SCAN relaxation in our DFT code (216 atoms): 289 s on 16 vCPUs (Intel Xeon Platinum 8488C).", "r²SCAN residual resistivity in our DFT code, 3 runs (64 to 216 atoms): 51 to 825 s each on 16 vCPUs (AMD EPYC, Intel Xeon 6975P-C).", "PBEsol residual resistivity in our DFT code (216 atoms): 1,304 s on 16 vCPUs (Intel Xeon Platinum 8259CL).", "RPBE residual resistivity in our DFT code (216 atoms): 703 s on 16 vCPUs (AMD EPYC 9755).", "LAK stresses of the perfect crystal, for its volume, in our DFT code (1 atoms): 7 s on 8 vCPUs (AMD EPYC).", "LAK residual resistivity in our DFT code (216 atoms): 455 s on 16 vCPUs (AMD EPYC).", "r²SCAN single point on the perfect supercell in our DFT code, 2 runs (64 to 216 atoms): 11 to 58 s each on 16 vCPUs (AMD EPYC).", "PBEsol single point on the perfect supercell in our DFT code (216 atoms): 51 s on 16 vCPUs (AMD EPYC).", "RPBE single point on the perfect supercell in our DFT code (216 atoms): 58 s on 16 vCPUs (AMD EPYC).", "r²SCAN stresses of the perfect crystal, for its volume, in our DFT code (1 atoms): 6 s on 8 vCPUs (AMD EPYC)."]}